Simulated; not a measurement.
{"formula": "Zn4B6O12S", "space_group": "I-43m", "property": "surface energy and band edges", "of": {"face": "(3 2 1)", "terminations": ["2 O (out of 3 O), with ZnB (out of Zn2B2S) at 0.32 Å and O at 0.58 Å beneath it as cut", "ZnBS (out of Zn2B2S), with O (out of 3 O) at 0.27 Å and B2O3 at 0.56 Å beneath it as cut"]}, "method": {"name": "r²SCAN on a slab", "program": "dft"}, "notes": ["The cut isn't flat, but goes round some atoms.", "The cut breaks 5.5 B–O (1.48 Å), 4.6 Zn–O (1.96 Å) and 1.8 Zn–S (2.26 Å) bonds per nm², for the two new faces together.", "The slab's two sides differ, so its energy and stress are their means, and any pair of numbers is in the order of the terminations.", "The slab is bare and stoichiometric. A learned potential (PET-OMat) chose its cut.", "The remaining notes are on the crystal's structure and ground state.", "The gap in r²SCAN is typically 20 to 30% too narrow, by our tests."], "caution": "Some of these results are doubtful; see the notes after them.", "values": {"mean_surface_energy_J_per_m2": null, "ionisation_energy_eV": null, "electron_affinity_eV": null}, "structure": {"cell": {"a": 7.622}, "sites": [["Zn", "8c", 0.1711, 0.1711, 0.1711], ["B", "12d", 0.25, 0.5, 0], ["O", "24g", 0.1429, 0.1429, 0.425], ["S", "2a", 0, 0, 0]], "relaxed_in": "r²SCAN", "starting_structure": "a measured one from the Crystallography Open Database", "slab": {"atoms": 207, "thickness_A": 18.3, "surface_cell": {"a": 6.6, "b": 16.61, "gamma": 97.6}}}, "ground_state": {"method": "r²SCAN", "program": "dft", "energy_above_hull_meV_per_atom": 0, "magnetic_order": "none"}, "notes_on_the_results": {"notes": ["As cut, the slab has an electric field inside, from a polar cut or from charge that passes between its sides, and it wasn't relaxed. Another termination of this face needn't have one. Such a field tilts a slab's levels, and makes its energy depend on its thickness. So its figures are unreliable, and none is given as a value."], "on_the_method": {"known_error": "None applies, since it gives no value."}}, "run_times": {"this_property": ["The learned potential PET-OMat, first guess at the structure, which DFT may not use (23 atoms): 10 s on 4 vCPUs (Intel Xeon).", "The learned potential PET-OMat, screening and relaxations of candidate slabs, 6 runs: from 12 s (at most 128 atoms) to 7.4 min (at most 128 atoms, 5 faces) on 16 vCPUs, summing to 18 min.", "r²SCAN single point, 19 runs: from 16 s (69 atoms, 16 k-points, cell with vacuum) to 6.4 min (207 atoms, 36 k-points, cell with vacuum) on 16 vCPUs, summing to 37 min.", "r²SCAN single point, 7 runs: from 26 s (23 atoms, 64 k-points) to 77 s (46 atoms, 40 k-points) on 4 vCPUs (Intel Xeon), summing to 4.8 min.", "r²SCAN relaxation in a fixed cell, 4 runs (9 k-points, cell with vacuum): from 16 s (46 atoms, 6 steps) to 45 s (69 atoms, 5 steps) on 16 vCPUs, summing to 1.8 min.", "r²SCAN single point with band energies, 2 runs (cell with vacuum): 37 s (69 atoms, 16 k-points, bands at 20 k-points) and 42 s (115 atoms, 9 k-points, bands at 16 k-points) on 16 vCPUs (AMD EPYC).", "r²SCAN single point with band energies, 2 runs (23 atoms, bands at 1 k-point): 9 s (3×3×3 k-mesh) and 12 s (32 k-points) on 4 vCPUs (Intel Xeon).", "HSE06 single point with band energies (23 atoms, 3×3×3 k-mesh, bands at 2 k-points): 12 s on 16 vCPUs (AMD EPYC).", "HSE06 single point, 2 runs (4 k-points, cell with vacuum): 23 s (46 atoms) and 26 s (69 atoms) on 16 vCPUs (AMD EPYC).", "Together these used 16 vCPU-hours.", "These runs were for 7 cuts of its faces together."]}}